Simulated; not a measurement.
{"formula": "ZnMnO3", "space_group": "C2/m", "property": "magnetic ordering temperature, exchange couplings and magnons", "method": {"name": "r²SCAN+U (U = 1.7 eV on Mn) fit to collinear orders' energies, with a classical Monte Carlo", "program": "The DFT code and UppASD 6.0.2", "known_error": "On oxides and fluorides with a U it was mostly too low, and came within a quarter of the measured ordering temperature for 7 of 9 in our first test but only 1 of 11 in a second, where it gave 0.1 to 2 times the measured one, and it was far too high for a ferromagnetic iodide."}, "notes": ["These values belong to the calculated collinear order, which may well not be the real one, and another order would have others.", "The couplings are from the energies of collinear orders, with the relaxed crystal held. 20 runs were made, in cells of up to 20 atoms. The k-meshes have 48 to 96 points.", "The model leaves out anisotropy, which can hold a collinear order against a small gain.", "The Curie–Weiss temperature is much rougher than an ordering temperature, and can have the wrong sign where couplings compete.", "A coupling's neighbours are the number of such pairs that an atom of its first site has, on average.", "With the same couplings, quantum spins S would have mean-field and Curie–Weiss temperatures (S + 1)/S times as large as these classical ones.", "With a U the couplings and magnons may still be too strong. Classical spins order too low, which can hide that in the temperature.", "The remaining notes are on the crystal's structure and ground state.", "In our tests on oxides, the gap in r²SCAN with a U missed measured ones by 0.5 eV on average, and was about as often too wide as too narrow.", "r²SCAN+U can choose the wrong magnetic order, or give one to a crystal that really has none."], "caution": "Some of these results are doubtful; see the notes after them.", "values": {"neel_temperature_K": 30, "mean_field_temperature_K": 64, "curie_weiss_temperature_K": 16, "model_keeps_the_order": false, "magnon_bandwidth_meV": null, "mean_spins_with_what_they_induce_μB": {"Mn": 3.0}, "chief_couplings": [{"pair": "Mn–Mn", "distance_Å": 2.85, "neighbours": 1, "spins": "opposed", "J_meV": -7.22}, {"pair": "Mn–Mn", "distance_Å": 2.91, "neighbours": 2, "spins": "parallel", "J_meV": 4.8}, {"pair": "Mn–Mn", "distance_Å": 4.83, "neighbours": 2, "spins": "parallel", "J_meV": 1.01}, {"pair": "Mn–Mn", "distance_Å": 4.92, "neighbours": 2, "spins": "opposed", "J_meV": -0.22}, {"pair": "Mn–Mn", "distance_Å": 5.08, "neighbours": 4, "spins": "opposed", "J_meV": 1.13}, {"pair": "Mn–Mn", "distance_Å": 5.13, "neighbours": 2, "spins": "opposed", "J_meV": -0.61}, {"pair": "Mn–Mn", "distance_Å": 5.61, "neighbours": 2, "spins": "opposed", "J_meV": -0.49}, {"pair": "Mn–Mn", "distance_Å": 5.68, "neighbours": 2, "spins": "parallel", "J_meV": -0.23}, {"pair": "Mn–Mn", "distance_Å": 5.91, "neighbours": 2, "spins": "opposed", "J_meV": -0.42}, {"pair": "Mn–Mn", "distance_Å": 6.56, "neighbours": 2, "spins": "parallel", "J_meV": -0.24}, {"pair": "Mn–Mn", "distance_Å": 6.61, "neighbours": 4, "spins": "parallel", "J_meV": -0.08}]}, "measured": ["Measured on ZnMnO3 (high-pressure phase): Curie-Weiss temperature 6 K.", "Measured on ZnMnO3 (ilmenite, R-3): Curie-Weiss temperature 6 K (dc susceptibility).", "Measured on ZnMnO3 (high-pressure phase): Néel temperature 18 K."], "structure": {"cell": {"a": 4.831, "b": 8.931, "c": 4.918, "beta": 105.41}, "sites": [["Zn", "4g", 0, 0.1464, 0], ["Mn", "4h", 0, 0.3407, 0.5], ["O", "4i", 0.29, 0, 0.2765], ["O", "8j", 0.2439, 0.196, 0.7292]], "relaxed_in": "r²SCAN+U (U = 1.7 eV on Mn)", "starting_structure": "a calculated one from the Alexandria database"}, "ground_state": {"method": "r²SCAN+U", "program": "dft", "energy_above_hull_meV_per_atom": 97, "magnetic_order": "antiferromagnetic"}, "notes_on_the_results": {"notes": ["They are fitted to E = −Σ J e·e over pairs of unit vectors, so a positive J favours parallel spins. There are 11 couplings, out to 6.6 Å, which take in those of longer bonds. The fit has no separate term for 2 bonds within that reach, the shortest at 6.09 Å, so their couplings are either missing or taken in by others. The fit misses the energies by 0.02 meV per spin, where those energies span 19 meV per spin.", "All of one atom's couplings add up to: Mn +16.6 meV. In such a sum each counts as positive where it favours this order. In the model, parallel spins lie 6.2 meV per spin above this order, with the structure held.", "Cooled in UppASD, the model ends in a spiral or canted state, 0.05 meV per spin below this order. That gain is 0.6% of the cooled state's energy. In that state the Mn–Mn pairs at 2.85 Å that are opposed in this order have a mean cosine of −0.86, and the Mn–Mn pairs at 5.08 Å that are opposed in this order have a mean cosine of −0.62.", "In a classical Monte Carlo (UppASD) the cooled state orders at 30 K, against 64 K in mean field. That state isn't the collinear order that was calculated, but is nearly level with it and has no net moment either, so its temperatures are taken for the crystal's.", "The remaining notes are on the crystal's structure and ground state.", "Another structure of this formula, one from the Materials Project in space group R-3, lies 90 meV per atom below the crystal."]}, "run_times": {"this_property": ["r²SCAN+U single point, 13 runs (spin-polarised): from 19 s (10 atoms, 96 k-points) to 48 s (20 atoms, 48 k-points) on 4 vCPUs (Intel Xeon), summing to 6.4 min.", "r²SCAN+U single point, 7 runs (20 atoms, 48 k-points, spin-polarised): 6 to 14 s each on 16 vCPUs, summing to 68 s.", "UppASD, classical Heisenberg Monte Carlo temperature scan with the model's ground state (4 spins and 50 couplings per cell, supercells of some thousands of spins): 26 s on 16 vCPUs (AMD EPYC).", "Together these used 51 vCPU-minutes."]}}